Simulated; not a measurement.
{"material": "amorphous SrTiO₃", "defect": "In in place of Sr", "method": "These results are calculated by density functional theory, in the hybrid HSE06 unless a key names another functional. The film is modelled by 6 periodic cells, with no surface, which were chosen from 8 for a low energy and a wide gap. First the learned potential PET-MAD-S 1.6 quenched them from the melt at about 60 K/ps, with springs to keep hot anions from pairing. r²SCAN then aged each by keeping whichever of over 100 local disturbances lowered it, and r²SCAN+rVV10 relaxed it to zero stress. Plain r²SCAN then relaxed its atoms once more. Each site is a random Sr atom of a cell. The film only relaxes about the defect, and isn't melted or annealed with it, so an impurity that was there during growth may be bonded otherwise. Our plane-wave PAW DFT code relaxed each charge at fixed volume and spin, first in r²SCAN (500 eV) from distorted starts and from the neighbouring charges' structures, and then in HSE06 (450 eV) from the best of those, at Γ. Spin–orbit coupling and zero-point motion are left out. Charged cells have Kumagai and Oba's correction, and vertical levels that of Gake et al., both in our own code, with the film's dielectric constants from perturbation theory in r²SCAN, at Γ in one to three of its cells.", "known_error": "In our tests, mostly on vacancies, H and main-group guests in oxides and nitrides, a site's thermodynamic level in HSE06 moved by 0.05 eV in VASP at the same structures (root mean square), by 0.2 in a cell four times as large, and by 0.2 with 60% more starts, which moved a mean of six sites by 0.1. Most hardly moved, and a few by 1 eV or more. Those starts moved HSE06's vertical levels by 0.4 eV, and formation energies in both HSE06 and r²SCAN by 0.2, apart from two sites in Si₃N₄. Where we compared them, HSE06's gaps of such cells lay from about 1.5 eV under measured ones (SiO₂ and AlN) to about 1 over (Nb₂O₅), so whether a level near an edge is in a real film's gap isn't settled.", "check_against_measurements": "In HSE06, eleven vertical levels in amorphous oxides were 0.9 eV from measured absorption, photoemission and detrapping energies (root mean square), which misses our bar of 0.6, though an absorption also has the attraction that these leave out. The error in a change was 1.2 eV, against 2.1 for predicting none. HSE06's thermodynamic levels in two silicate glasses failed against redox potentials in melts: under 80% of pairs were in order, and changes were worse than predicting none. A melt compensates each charge and these cells don't, and the errors follow the defect's charge, by about 1 eV for each unit.", "definitions": "A level is the Fermi level at which two relaxed charges are equal in energy, whatever barrier lies between them. A vertical level keeps the atoms of its first charge, and has no attraction between electron and hole. Each method's edges are its own highest filled and lowest empty levels of the same cell with nothing added. They can be tail states, and they and the film's own traps can lie on the miscoordinated atoms that a fast quench leaves. U is the level at which a charge gains an electron less that at which it loses one. It is given only at sites where every carrier is on or beside the defect, and the spin on the In changes in both steps with no bond between anions made or broken, so its mean needn't be the difference of the mean levels. A carrier counts as spread if under about half of it lies in a sphere of 15 atoms' volume. So small a cell can't hold a shallow, hydrogen-like state. A state with no unpaired electron is spin-restricted. Each method has its own state of each charge, which is the lowest that it found, except that one with a spread carrier has to be 0.7 eV lower to count, and one with a carrier trapped elsewhere 0.5 eV. Charges that weren't tried can be lower, as the film itself can trap further carriers. A bond is any contact within 0.45 Å of the covalent radii's sum that no third atom bridges at over 80°. Formation energies have the Fermi level at the method's own valence edge, and exchange atoms with tetragonal In and fcc Sr. They leave out what the glass itself gained, where undoing the defect shows a gain. If the In held all the change, its formal valence would be the charge plus 2. An atom's spin or share is that in its Voronoi cell.", "charges_tried": ["+1", "0", "−1"], "site": "4 of 6", "place_angstrom": [4.07, 9.48, 2.87], "bonds_of_the_Sr_that_was_there_in_r2scan": "O at 2.44, O at 2.48, O at 2.48, O at 2.59, O at 2.61, O at 2.75 Å", "the_host_cells_atoms_by_number_of_bonds_in_r2scan": {"O": {"2": 1, "3": 5, "4": 33, "5": 22, "6": 2}, "Sr": {"6": 5, "7": 6, "8": 7, "9": 2, "11": 1}, "Ti": {"5": 8, "6": 13}}, "structure_before_relaxing_made_from_the_r2scan_host": {"lattice_angstrom": [[11.623, 0.086, 0.203], [0.08, 11.155, -0.234], [0.199, -0.234, 11.164]], "positions_angstrom": {"O1": [11.11, 8.14, 3.81], "O2": [3.4, 0.65, 3.55], "O3": [3.21, 3.46, 8.65], "O4": [3.97, 2.57, 1.75], "O5": [3.68, 6.94, 3.27], "O6": [11.49, 10.85, 5.06], "O7": [1.55, 6.43, 5.13], "O8": [6.95, 2.61, 6.33], "O9": [7.47, 6.14, 0.04], "O10": [7.49, 2.05, 10.64], "O11": [10.13, 10.28, 2.56], "O12": [7.24, 10.14, 2.81], "O13": [3.81, 10.5, 0.5], "O14": [6.5, 9.75, 10.36], "O15": [1.1, 6.54, 2.18], "O16": [7.29, 4.49, 8.95], "O17": [10.37, 5.46, 4.07], "O18": [10.84, 2.61, 5.48], "O19": [9.62, 5.87, 9.47], "O20": [6.92, 5.01, 4.86], "O21": [10.44, 7.16, 7.26], "O22": [8.85, 0.82, 4.83], "O23": [1.67, 3.46, 6.58], "O24": [8.97, 4.5, 6.59], "O25": [1.11, 10.82, 2.01], "O26": [4.11, 9.79, 8.97], "O27": [4.5, 1.27, 10.24], "O28": [3.69, 7.41, 7.59], "O29": [6.47, 0.23, 7.85], "O30": [5.44, 8.29, 1.17], "O31": [1.37, 2.44, 2.83], "O32": [5.07, 9.1, 5.41], "O33": [5.28, 3.84, 10.75], "O34": [1.53, -1.08, 10.09], "O35": [9.07, 6.86, 1.97], "O36": [2.56, 4.17, 11.43], "O37": [2.23, 0.94, 8.79], "O38": [6.06, 7.23, 9.67], "O39": [6.73, 4.07, 1.74], "O40": [2.04, 1.56, 0.28], "O41": [11.88, 12.34, 7.32], "O42": [1.95, 9.81, 7.21], "O43": [1.0, 7.49, 8.68], "O44": [10.41, 7.88, -0.2], "O45": [7.34, 1.69, 2.69], "O46": [6.11, 0.27, 5.12], "O47": [1.86, 9.1, 3.93], "O48": [3.98, 2.0, 6.27], "O49": [5.12, 4.59, 7.12], "O50": [0.36, 3.55, 9.21], "O51": [10.92, 9.75, 8.68], "O52": [8.57, 8.22, 9.12], "O53": [8.54, 11.24, 0.61], "O54": [9.89, 2.08, 2.1], "O55": [6.88, 7.75, 4.09], "O56": [3.34, 7.62, 10.31], "O57": [10.95, 5.43, 1.13], "O58": [10.36, 1.29, 10.52], "O59": [9.04, 1.12, 7.44], "O60": [7.16, 6.52, 7.28], "O61": [9.22, 3.81, 11.27], "O62": [7.91, 9.56, 5.97], "O63": [3.8, 4.24, 4.76], "Sr64": [2.61, 4.55, 2.73], "Sr65": [7.93, 8.8, 0.78], "Sr66": [4.36, 5.59, 9.25], "Sr67": [5.87, 0.79, 0.88], "Sr68": [6.24, 6.29, 2.4], "Sr69": [6.28, 8.84, 7.84], "Sr70": [0.44, 8.44, 6.09], "Sr71": [8.75, 7.08, 5.44], "Sr72": [4.78, 6.62, 5.5], "Sr73": [5.73, 2.47, 8.61], "Sr74": [0.3, 2.85, 11.68], "Sr75": [4.07, -0.26, 6.91], "Sr76": [9.58, 3.28, 8.81], "Sr77": [11.09, 10.5, 0.31], "Sr78": [11.42, 5.0, 6.3], "Sr79": [5.34, 2.36, 4.06], "Sr80": [8.9, 3.42, 4.0], "Sr81": [13.21, 1.59, 5.3], "Sr82": [8.6, 10.82, 9.1], "Sr83": [1.09, 6.52, -0.32], "Ti84": [5.09, 8.64, 10.75], "Ti85": [7.66, 6.33, 9.13], "Ti86": [6.98, 4.16, 0.04], "Ti87": [10.41, 7.78, 8.99], "Ti88": [8.44, 0.3, 2.99], "Ti89": [7.17, 4.59, 6.58], "Ti90": [0.86, 10.81, 8.22], "Ti91": [10.32, 1.08, 6.12], "Ti92": [1.6, 2.68, 8.3], "Ti93": [11.67, 9.97, 3.46], "Ti94": [2.65, 8.35, 8.69], "Ti95": [6.72, 9.48, 4.64], "Ti96": [7.35, 0.8, 6.34], "Ti97": [3.55, 3.05, 0.04], "Ti98": [3.61, 3.7, 6.47], "Ti99": [8.92, 1.93, 0.59], "Ti100": [10.75, 6.55, 2.76], "Ti101": [1.93, 7.31, 3.64], "Ti102": [9.43, 5.97, 0.23], "Ti103": [2.33, 1.12, 2.14], "Ti104": [3.28, 11.07, 10.12], "In105": [4.07, 9.48, 2.87]}}, "gap_in_hse06_ev": 4.8, "gap_in_r2scan_ev": 3.43, "levels": [{"charges": "+1/0", "above_valence_edge_in_hse06_ev": 3.71, "below_conduction_edge_in_hse06_ev": 1.09, "above_valence_edge_in_r2scan_ev": 2.9}, {"charges": "0/−1", "above_valence_edge_in_hse06_ev": 2.8, "below_conduction_edge_in_hse06_ev": 2.0, "above_valence_edge_in_r2scan_ev": 2.15}, {"charges": "+1/−1", "above_valence_edge_in_hse06_ev": 3.25, "below_conduction_edge_in_hse06_ev": 1.54, "above_valence_edge_in_r2scan_ev": 2.52}], "vertical_levels": [{"from_charge": "0", "to_charge": "+1", "above_valence_edge_in_hse06_ev": 1.77, "below_conduction_edge_in_hse06_ev": 3.02}, {"from_charge": "0", "to_charge": "−1", "above_valence_edge_in_hse06_ev": 4.14, "below_conduction_edge_in_hse06_ev": 0.66}, {"from_charge": "−1", "to_charge": "0", "above_valence_edge_in_hse06_ev": 1.56, "below_conduction_edge_in_hse06_ev": 3.23}], "u_by_charge_in_hse06_ev": {"0": -0.92}, "states_in_hse06": [{"charge": "+1", "unpaired_electrons": 0, "lowest_of_the_charges_tried_at_fermi_levels": "below 3.25 eV", "formation_energy_in_r2scan_ev": 1.93, "correction_included_in_hse06_ev": 0.07, "bonds_of_the_added_In": "O at 2.09, O at 2.10, O at 2.11, O at 2.11 Å", "unpaired_electrons_tried_in_either_method": [0], "starts": {"HSE06": 1, "r²SCAN": 8}, "largest_force_ev_per_angstrom": 0.044, "relaxed_positions_of_atoms_that_moved_over_0.15_angstrom": {"O1": [11.27, 8.14, 3.76], "O2": [3.55, 0.4, 3.37], "O9": [7.33, 6.04, 0.24], "O10": [7.36, 2.06, 10.8], "O12": [7.42, 10.12, 2.85], "O13": [3.65, 10.57, 0.44], "O14": [6.37, 9.73, 10.5], "O19": [9.53, 5.95, 9.74], "O28": [4.0, 7.63, 7.55], "O30": [5.1, 8.62, 1.49], "O31": [1.47, 2.33, 2.86], "O32": [4.86, 9.2, 4.86], "O38": [6.09, 7.19, 9.85], "O39": [6.4, 4.09, 1.88], "O43": [1.32, 7.38, 8.49], "O44": [10.68, 8.28, -0.38], "O47": [1.98, 9.13, 3.79], "O51": [10.94, 9.79, 8.48], "O52": [8.55, 8.34, 9.21], "O58": [10.22, 1.39, 10.54], "O60": [7.16, 6.49, 7.44], "O61": [9.07, 3.75, 11.52], "O62": [7.74, 9.54, 5.97], "Sr68": [6.06, 6.42, 2.4], "Sr69": [6.31, 8.83, 8.04], "Sr71": [8.7, 7.09, 5.58], "Sr75": [4.2, -0.32, 6.79], "Sr77": [11.16, 10.64, 0.29], "Ti84": [4.88, 8.82, 10.91], "Ti85": [7.58, 6.28, 9.27], "Ti86": [6.78, 4.13, 0.21], "Ti87": [10.32, 7.95, 9.03], "Ti102": [9.25, 5.79, 0.38], "Ti104": [3.21, 11.16, 10.0], "In105": [3.91, 9.47, 3.01]}}, {"charge": "0", "unpaired_electrons": 1, "carriers": "on or beside the defect", "formation_energy_in_r2scan_ev": 4.83, "bonds_of_the_added_In": "O at 2.19, O at 2.19, O at 2.30, O at 2.36, Ti at 3.34 Å", "atoms_with_most_spin": [{"atom": "In105", "spin": 0.47}], "unpaired_electrons_tried_in_either_method": [1], "starts": {"HSE06": 2, "r²SCAN": 12}, "largest_force_ev_per_angstrom": 0.013, "relaxed_positions_of_atoms_that_moved_over_0.15_angstrom": {"O1": [11.24, 8.19, 3.71], "O5": [3.7, 6.76, 3.27], "O13": [3.67, 10.58, 0.55], "O25": [1.07, 10.92, 1.89], "O28": [3.52, 7.24, 7.62], "O30": [5.25, 8.38, 1.19], "O32": [5.17, 9.02, 5.75], "O47": [2.03, 9.14, 3.59], "Sr68": [6.09, 6.39, 2.38], "In105": [3.94, 9.68, 2.65]}}, {"charge": "−1", "unpaired_electrons": 0, "carriers": "on or beside the defect", "lowest_of_the_charges_tried_at_fermi_levels": "above 3.25 eV", "formation_energy_in_r2scan_ev": 6.98, "correction_included_in_hse06_ev": 0.11, "bonds_of_the_added_In": "O at 2.27, O at 2.38, Ti at 3.05 Å", "unpaired_electrons_tried_in_either_method": [0, 2], "starts": {"HSE06": 1, "r²SCAN": 18}, "largest_force_ev_per_angstrom": 0.038, "relaxed_positions_of_atoms_that_moved_over_0.15_angstrom": {"O5": [3.72, 6.73, 3.29], "O12": [7.41, 10.06, 2.88], "O28": [3.48, 7.23, 7.6], "O30": [5.46, 8.2, 1.05], "O32": [5.18, 9.01, 5.8], "Ti95": [6.57, 9.44, 4.66], "In105": [4.04, 9.75, 2.98]}}]}